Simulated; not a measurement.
{"material": "Cu on 6H-SiC(000-1)", "family": "contacts to silicon carbide", "design": {"semiconductor": "6H-SiC", "face": "(000-1)", "contact": "Cu"}, "name": "Cu on 6H-SiC(000-1)", "semiconductor": "6H-SiC", "semiconductor_face": "(000-1)", "contact": "Cu", "contact_structure": "fcc", "contact_space_group": "Fm-3m", "spin": "none, so any magnetic order is left out", "terminating_element": null, "segregated_element": null, "method": "Periodic cells of alternating semiconductor and contact, each with two interfaces and its own orientation of the contact, which takes the strain. The learned potential PET-MAD chose each cell's endings and arrangement. Our DFT code then relaxed all but the semiconductor's middle in r²SCAN (PAW, 480 eV). A barrier joins r²SCAN's Fermi level to the bulk's HSE06 band edges through the electrostatic potential in that middle, with spin–orbit coupling in the valence edge. It is the named face's, and the interface energy is the mean of that face's and the opposite one's. The interface energy is against the bulk semiconductor and the strained contact, whose strain energy is the learned potential's, at the chemical potentials given, and against the pure element for any added atoms. A relaxation has settled once its forces are under 0.12 eV/Å and the next step promises under 0.03 eV, or once they are under 0.35 eV/Å and two steps have gained under 0.03 eV.", "check_against_measurements": {"summary": "This method failed its comparison with measurements on such contacts. Against 8 published barriers of cleanly laid or reacted contacts on bare 6H-SiC, it was 0.39 eV off (root mean square), and 0.18 eV too high on average. Seven more, on oxygen-covered 3C-SiC, were 0.71 eV too low. Over all 15, the difference between two contacts was 0.51 eV off, which is worse than the 0.41 eV of predicting none, and had the right sign in only 12 of 23 pairs that differ by 0.2 eV or more. Most compounds, and interface energies, are unchecked. The calculated gaps are 0.11 to 0.14 eV under the measured ones in Hara's thesis (Kyoto University). So these values are this method's, and aren't known to be a real contact's.", "properties": {}}, "notes": ["on this polar face the barrier is rough, as the potential's slope in the semiconductor's middle is followed in a straight line to the face", "every interface is clean and at 0 K; the search lets the outer 3 to 4 Å of each crystal mix, which for a reactive metal can take up most or all of the contact, as that may be only 11 Å thick", "the search is short and can miss the lowest arrangement, and the barriers have no image lowering or band bending", "the k-mesh is shifted to leave out the zone's centre, so states at a band's very edge aren't sampled; a negative barrier means that the Fermi level lies in the band, and its size is rough", "VASP supplied the band edges' small steps from the k-mesh to the true extrema, and the spin–orbit shift", "the search could add or remove outer atoms, so the element that meets the contact needn't be the one that usually ends this face"], "electron_barrier_eV": 1.11, "hole_barrier_eV": 1.8, "hse06_band_gap_eV": 2.91, "interface_energy_J_per_m2": 1.84, "values_are": "means over the cells", "cells_without_a_result": 0, "barrier_standard_error_eV": 0.22, "barrier_standard_error_is": "from these cells' scatter", "chemical_potentials_against_the_elements_eV": {"Si": -0.36, "C": -0.36, "Cu": 0.0}, "cells": [{"contact_face": "(111)", "contact_strains_percent": [1.2, 1.2], "area_angstrom2": 73.8, "formula": "C72Cu87Si82", "electron_barrier_eV": 0.73, "hole_barrier_eV": 2.18, "interface_energy_J_per_m2": 1.81, "rough_electron_barrier_at_the_opposite_face_eV": 1.43, "k_mesh": [4, 4, 1], "largest_force_eV_per_angstrom": 0.04, "relaxation_settled": true, "thickest_mixed_layer_angstrom": 0.2, "contact_atoms": 87, "contact_atoms_over_3.6_angstrom_from_the_semiconductors": 55, "structure_from_the_learned_potential": {"lattice_angstrom": [[9.23, 0.0, 0.0], [4.615, 7.993, 0.0], [1.059, 0.955, 36.172]], "species": ["Cu", "Cu", "Cu", "Cu", "Cu", "Cu", "Cu", "Cu", "Cu", "Cu", "Cu", "Cu", "Cu", "Si", "Cu", "Cu", "Cu", "Cu", "Cu", "Cu", "Cu", "Cu", "Cu", "Cu", "Cu", "Cu", "Si", "Si", "Si", "Si", "Si", "Si", "Si", "Si", "Si", "C", "C", "C", "C", "C", "C", "C", "C", "C", "Si", "Si", "Si", "Si", "Si", "Si", "Si", "Si", "Si", "C", "C", "C", "C", "C", "C", "C", "C", "C", "Si", "Si", "Si", "Si", "Si", "Si", "Si", "Si", "Si", "C", "C", "C", "C", "C", "C", "C", "C", "C", "Si", "Si", "Si", "Si", "Si", "Si", "Si", "Si", "Si", "C", "C", "C", "C", "C", "C", "C", "C", "C", "Si", "Si", "Si", "Si", "Si", "Si", "Si", "Si", "Si", "C", "C", "C", "C", "C", "C", "C", "C", "C", "Si", "Si", "Si", "Si", "Si", "Si", "Si", "Si", "Si", "C", "C", "C", "C", "C", "C", "C", "C", "C", "Si", "Si", "Si", "Si", "Si", "Si", "Si", "Si", "Si", "C", "C", "C", "C", "C", "C", "C", "C", "C", "Si", "Si", "Si", "Si", "Si", "Si", "Si", "Si", "Si", "C", "C", "C", "C", "C", "C", "C", "C", "C", "Si", "Si", "Si", "Si", "Si", "Si", "Si", "Si", "Si", "Cu", "Cu", "Cu", "Cu", "Cu", "Cu", "Cu", "Cu", "Cu", "Cu", "Cu", "Cu", "Cu", "Cu", "Cu", "Cu", "Cu", "Cu", "Cu", "Cu", "Cu", "Cu", "Cu", "Cu", "Cu", "Cu", "Cu", "Cu", "Cu", "Cu", "Cu", "Cu", "Cu", "Cu", "Cu", "Cu", "Cu", "Cu", "Cu", "Cu", "Cu", "Cu", "Cu", "Cu", "Cu", "Cu", "Cu", "Cu", "Cu", "Cu", "Cu", "Cu", "Cu", "Cu", "Cu", "Cu", "Cu", "Cu", "Cu", "Cu", "Cu", "Cu"], "cartesian_positions_angstrom": [[5.297, 1.538, -14.747], [6.768, 6.465, -14.743], [10.998, 5.277, -14.746], [6.026, 4.001, -14.727], [3.535, 3.417, -14.732], [4.27, 5.868, -14.729], [8.548, 4.613, -14.695], [11.714, 7.743, -14.696], [9.226, 7.092, -14.69], [2.803, 0.928, -14.701], [7.821, 2.171, -14.68], [0.344, 0.34, -14.681], [10.286, 2.775, -14.685], [4.609, 4.432, -12.763], [3.848, 1.995, -12.691], [6.335, 2.532, -12.686], [7.1, 4.99, -12.687], [12.108, 6.307, -12.687], [11.334, 3.882, -12.684], [5.385, 6.876, -12.68], [5.641, 0.133, -12.612], [9.602, 5.682, -12.61], [7.81, 7.474, -12.609], [8.849, 3.199, -12.522], [8.167, 0.725, -12.512], [1.423, 1.377, -12.518], [9.23, 7.106, -10.436], [6.143, 1.758, -10.422], [10.756, 4.464, -10.423], [6.177, 7.107, -10.422], [7.68, 4.44, -10.42], [12.316, 7.098, -10.421], [3.078, 1.79, -10.42], [9.229, 1.778, -10.411], [4.616, 4.442, -10.372], [1.541, 0.895, -9.775], [7.693, 0.885, -9.774], [9.224, 3.556, -9.774], [10.769, 6.228, -9.759], [6.149, 3.542, -9.763], [4.608, 0.888, -9.76], [3.066, 3.565, -9.764], [4.628, 6.221, -9.764], [7.698, 6.215, -9.758], [7.692, 0.888, -7.873], [9.229, 3.555, -7.873], [1.54, 0.891, -7.874], [10.77, 6.223, -7.87], [7.695, 6.217, -7.87], [4.611, 0.889, -7.871], [6.153, 3.548, -7.87], [3.072, 3.558, -7.87], [4.622, 6.222, -7.87], [7.693, 2.663, -7.251], [10.766, 2.666, -7.251], [6.153, 0.004, -7.249], [7.69, 7.994, -7.249], [0.002, 0.003, -7.251], [9.232, 5.33, -7.249], [6.156, 5.327, -7.249], [4.611, 2.666, -7.249], [12.309, 5.334, -7.25], [0.002, 0.002, -5.353], [1.538, 2.666, -5.353], [3.079, 5.331, -5.353], [3.077, 0.001, -5.352], [4.615, 2.666, -5.353], [6.155, 5.329, -5.352], [6.155, 0.002, -5.352], [7.693, 2.664, -5.353], [9.232, 5.329, -5.352], [7.693, 0.888, -4.72], [9.23, 3.553, -4.72], [10.77, 6.218, -4.72], [1.539, 0.89, -4.72], [3.076, 3.554, -4.721], [4.616, 6.218, -4.721], [4.615, 0.889, -4.72], [6.154, 3.552, -4.721], [7.693, 6.217, -4.72], [7.692, 0.888, -2.831], [9.23, 3.553, -2.831], [10.768, 6.217, -2.831], [1.538, 0.888, -2.831], [3.077, 3.553, -2.831], [4.615, 6.217, -2.831], [4.615, 0.888, -2.831], [6.153, 3.553, -2.831], [7.692, 6.217, -2.831], [6.153, 1.776, -2.204], [7.692, 4.441, -2.204], [9.23, 7.105, -2.204], [9.23, 1.776, -2.204], [10.768, 4.441, -2.204], [12.307, 7.105, -2.204], [3.077, 1.776, -2.204], [4.615, 4.441, -2.204], [6.153, 7.105, -2.204], [6.153, 1.776, -0.317], [7.692, 4.441, -0.317], [9.23, 7.105, -0.317], [9.23, 1.776, -0.317], [10.768, 4.441, -0.317], [12.307, 7.105, -0.317], [3.077, 1.776, -0.317], [4.615, 4.441, -0.317], [6.153, 7.105, -0.317], [0.0, 0.0, 0.307], [1.538, 2.664, 0.307], [3.077, 5.329, 0.307], [3.077, 0.0, 0.307], [4.615, 2.664, 0.307], [6.153, 5.329, 0.307], [6.153, 0.0, 0.307], [7.692, 2.664, 0.307], [9.23, 5.329, 0.307], [0.0, 0.0, 2.2], [1.538, 2.664, 2.2], [3.077, 5.329, 2.2], [3.077, 0.0, 2.2], [4.615, 2.664, 2.2], [6.153, 5.329, 2.2], [6.153, 0.0, 2.2], [7.692, 2.664, 2.2], [9.23, 5.329, 2.2], [6.153, 1.776, 2.831], [7.692, 4.441, 2.831], [9.23, 7.105, 2.831], [9.23, 1.776, 2.831], [10.768, 4.441, 2.831], [12.307, 7.105, 2.831], [3.077, 1.776, 2.831], [4.615, 4.441, 2.831], [6.153, 7.105, 2.831], [6.149, 1.783, 4.717], [7.683, 4.441, 4.717], [9.23, 7.098, 4.724], [9.233, 1.774, 4.698], [10.777, 4.44, 4.715], [12.302, 7.102, 4.709], [3.082, 1.775, 4.719], [4.613, 4.435, 4.718], [6.157, 7.099, 4.712], [7.69, 0.891, 5.318], [9.23, 3.554, 5.308], [10.769, 6.212, 5.364], [1.542, 0.884, 5.334], [3.084, 3.548, 5.376], [4.614, 6.212, 5.33], [4.62, 0.884, 5.362], [6.143, 3.558, 5.386], [7.689, 6.21, 5.374], [9.23, 3.56, 7.165], [7.695, 0.893, 7.181], [4.604, 6.218, 7.2], [1.533, 0.884, 7.206], [4.633, 0.875, 7.25], [10.768, 6.205, 7.259], [7.691, 6.2, 7.272], [3.08, 3.545, 7.28], [6.138, 3.563, 7.295], [9.228, 0.006, 7.799], [7.701, 2.666, 7.806], [10.749, 2.655, 7.814], [3.074, -0.002, 7.849], [6.182, -0.002, 7.865], [3.081, 5.328, 7.886], [9.234, 5.307, 7.883], [4.614, 2.629, 7.934], [6.127, 5.361, 7.921], [8.009, 2.762, 9.648], [10.421, 2.734, 9.656], [13.594, 7.802, 9.656], [3.057, 0.091, 9.705], [6.549, 0.035, 9.73], [3.25, 5.624, 9.767], [9.268, 4.919, 9.782], [5.902, 5.637, 9.812], [4.581, 2.389, 9.832], [2.664, 1.86, 11.16], [4.627, 4.231, 11.181], [6.536, 1.941, 11.18], [8.111, 6.348, 11.2], [10.605, 6.352, 11.201], [7.176, 4.237, 11.201], [11.356, 4.153, 11.21], [4.739, 0.418, 11.24], [6.0, 7.555, 11.256], [9.14, 1.493, 11.27], [11.685, 7.74, 13.106], [4.227, 5.813, 13.15], [10.334, 2.694, 13.17], [8.596, 4.593, 13.225], [3.512, 3.292, 13.221], [2.84, 0.718, 13.269], [7.818, 2.191, 13.268], [6.717, 6.298, 13.281], [5.989, 3.919, 13.293], [9.276, 7.003, 13.326], [5.299, 1.525, 13.343], [0.306, 0.24, 13.329], [11.037, 5.209, 13.366], [6.38, 2.518, 15.343], [8.905, 3.128, 15.285], [11.35, 3.726, 15.315], [9.591, 5.58, 15.356], [4.581, 4.36, 15.268], [12.087, 6.258, 15.286], [5.683, 0.056, 15.333], [7.122, 4.935, 15.313], [5.319, 6.794, 15.293], [8.139, 0.69, 15.299], [7.803, 7.393, 15.34], [1.418, 1.276, 15.309], [3.868, 1.882, 15.316], [7.464, 3.532, 17.361], [9.938, 4.144, 17.378], [3.188, 4.774, 17.332], [10.659, 6.613, 17.371], [5.674, 5.37, 17.324], [13.134, 7.24, 17.349], [6.736, 1.084, 17.374], [8.163, 5.983, 17.38], [6.375, 7.835, 17.355], [9.224, 1.694, 17.354], [4.248, 0.455, 17.37], [2.473, 2.304, 17.373], [4.945, 2.923, 17.35], [8.518, 4.557, 19.431], [11.011, 5.169, 19.409], [4.255, 5.798, 19.372], [11.711, 7.656, 19.411], [6.735, 6.398, 19.386], [0.345, 0.264, 19.418], [7.806, 2.113, 19.412], [9.24, 7.01, 19.413], [2.819, 0.864, 19.41], [10.286, 2.713, 19.422], [5.297, 1.482, 19.407], [3.537, 3.334, 19.413], [6.021, 3.944, 19.378]]}, "structure_relaxed_in_r2scan": {"lattice_angstrom": [[9.23, 0.0, 0.0], [4.615, 7.993, 0.0], [1.055, 0.928, 36.134]], "species": ["Cu", "Cu", "Cu", "Cu", "Cu", "Cu", "Cu", "Cu", "Cu", "Cu", "Cu", "Cu", "Cu", "Si", "Cu", "Cu", "Cu", "Cu", "Cu", "Cu", "Cu", "Cu", "Cu", "Cu", "Cu", "Cu", "Si", "Si", "Si", "Si", "Si", "Si", "Si", "Si", "Si", "C", "C", "C", "C", "C", "C", "C", "C", "C", "Si", "Si", "Si", "Si", "Si", "Si", "Si", "Si", "Si", "C", "C", "C", "C", "C", "C", "C", "C", "C", "Si", "Si", "Si", "Si", "Si", "Si", "Si", "Si", "Si", "C", "C", "C", "C", "C", "C", "C", "C", "C", "Si", "Si", "Si", "Si", "Si", "Si", "Si", "Si", "Si", "C", "C", "C", "C", "C", "C", "C", "C", "C", "Si", "Si", "Si", "Si", "Si", "Si", "Si", "Si", "Si", "C", "C", "C", "C", "C", "C", "C", "C", "C", "Si", "Si", "Si", "Si", "Si", "Si", "Si", "Si", "Si", "C", "C", "C", "C", "C", "C", "C", "C", "C", "Si", "Si", "Si", "Si", "Si", "Si", "Si", "Si", "Si", "C", "C", "C", "C", "C", "C", "C", "C", "C", "Si", "Si", "Si", "Si", "Si", "Si", "Si", "Si", "Si", "C", "C", "C", "C", "C", "C", "C", "C", "C", "Si", "Si", "Si", "Si", "Si", "Si", "Si", "Si", "Si", "Cu", "Cu", "Cu", "Cu", "Cu", "Cu", "Cu", "Cu", "Cu", "Cu", "Cu", "Cu", "Cu", "Cu", "Cu", "Cu", "Cu", "Cu", "Cu", "Cu", "Cu", "Cu", "Cu", "Cu", "Cu", "Cu", "Cu", "Cu", "Cu", "Cu", "Cu", "Cu", "Cu", "Cu", "Cu", "Cu", "Cu", "Cu", "Cu", "Cu", "Cu", "Cu", "Cu", "Cu", "Cu", "Cu", "Cu", "Cu", "Cu", "Cu", "Cu", "Cu", "Cu", "Cu", "Cu", "Cu", "Cu", "Cu", "Cu", "Cu", "Cu", "Cu"], "cartesian_positions_angstrom": [[5.277, 1.547, -14.72], [6.771, 6.458, -14.721], [10.999, 5.294, -14.727], [6.023, 3.996, -14.71], [3.512, 3.423, -14.714], [4.271, 5.879, -14.71], [8.558, 4.619, -14.682], [11.694, 7.757, -14.681], [9.222, 7.098, -14.661], [2.799, 0.924, -14.699], [7.818, 2.178, -14.679], [0.342, 0.34, -14.681], [10.279, 2.779, -14.681], [4.613, 4.425, -12.754], [3.81, 2.001, -12.684], [6.337, 2.506, -12.672], [7.113, 4.956, -12.688], [12.133, 6.332, -12.68], [11.305, 3.912, -12.683], [5.422, 6.885, -12.672], [5.646, 0.124, -12.587], [9.585, 5.69, -12.594], [7.816, 7.502, -12.594], [8.855, 3.189, -12.527], [8.192, 0.731, -12.529], [1.414, 1.379, -12.532], [9.235, 7.106, -10.44], [6.146, 1.754, -10.425], [10.759, 4.452, -10.428], [6.176, 7.108, -10.429], [7.682, 4.433, -10.43], [12.32, 7.1, -10.424], [3.08, 1.782, -10.423], [9.23, 1.772, -10.413], [4.613, 4.44, -10.361], [1.542, 0.89, -9.762], [7.692, 0.882, -9.763], [9.226, 3.551, -9.766], [10.772, 6.222, -9.76], [6.15, 3.54, -9.759], [4.61, 0.883, -9.752], [3.069, 3.557, -9.755], [4.628, 6.22, -9.758], [7.702, 6.212, -9.763], [7.693, 0.884, -7.871], [9.227, 3.55, -7.873], [1.54, 0.891, -7.87], [10.77, 6.217, -7.873], [7.695, 6.216, -7.875], [4.614, 0.886, -7.869], [6.152, 3.546, -7.871], [3.072, 3.554, -7.869], [4.621, 6.219, -7.87], [7.691, 2.66, -7.245], [10.766, 2.665, -7.243], [6.153, -0.001, -7.243], [7.69, 7.991, -7.243], [0.003, 0.0, -7.243], [9.231, 5.326, -7.246], [6.157, 5.326, -7.245], [4.611, 2.663, -7.242], [12.309, 5.331, -7.243], [0.001, -0.0, -5.351], [1.537, 2.665, -5.351], [3.077, 5.33, -5.352], [3.076, -0.001, -5.351], [4.614, 2.664, -5.352], [6.155, 5.327, -5.353], [6.154, -0.001, -5.351], [7.691, 2.663, -5.352], [9.23, 5.328, -5.353], [7.692, 0.887, -4.716], [9.229, 3.552, -4.716], [10.768, 6.217, -4.716], [1.539, 0.888, -4.716], [3.076, 3.553, -4.717], [4.616, 6.217, -4.717], [4.615, 0.887, -4.716], [6.154, 3.552, -4.717], [7.692, 6.216, -4.717], [7.692, 0.888, -2.831], [9.23, 3.553, -2.831], [10.768, 6.217, -2.831], [1.538, 0.888, -2.831], [3.077, 3.553, -2.831], [4.615, 6.217, -2.831], [4.615, 0.888, -2.831], [6.153, 3.553, -2.831], [7.692, 6.217, -2.831], [6.153, 1.776, -2.204], [7.692, 4.441, -2.204], [9.23, 7.105, -2.204], [9.23, 1.776, -2.204], [10.768, 4.441, -2.204], [12.307, 7.105, -2.204], [3.077, 1.776, -2.204], [4.615, 4.441, -2.204], [6.153, 7.105, -2.204], [6.153, 1.776, -0.317], [7.692, 4.441, -0.317], [9.23, 7.105, -0.317], [9.23, 1.776, -0.317], [10.768, 4.441, -0.317], [12.307, 7.105, -0.317], [3.077, 1.776, -0.317], [4.615, 4.441, -0.317], [6.153, 7.105, -0.317], [0.0, 0.0, 0.307], [1.538, 2.664, 0.307], [3.077, 5.329, 0.307], [3.077, 0.0, 0.307], [4.615, 2.664, 0.307], [6.153, 5.329, 0.307], [6.153, 0.0, 0.307], [7.692, 2.664, 0.307], [9.23, 5.329, 0.307], [0.0, 0.0, 2.2], [1.538, 2.664, 2.2], [3.077, 5.329, 2.2], [3.077, 0.0, 2.2], [4.615, 2.664, 2.2], [6.153, 5.329, 2.2], [6.153, 0.0, 2.2], [7.692, 2.664, 2.2], [9.23, 5.329, 2.2], [6.153, 1.776, 2.831], [7.692, 4.441, 2.831], [9.23, 7.105, 2.831], [9.23, 1.776, 2.831], [10.768, 4.441, 2.831], [12.307, 7.105, 2.831], [3.077, 1.776, 2.831], [4.615, 4.441, 2.831], [6.153, 7.105, 2.831], [6.151, 1.786, 4.719], [7.682, 4.444, 4.72], [9.229, 7.101, 4.726], [9.234, 1.776, 4.7], [10.777, 4.443, 4.715], [12.3, 7.106, 4.709], [3.082, 1.777, 4.721], [4.613, 4.435, 4.72], [6.157, 7.102, 4.714], [7.692, 0.895, 5.316], [9.23, 3.558, 5.306], [10.767, 6.216, 5.359], [1.542, 0.886, 5.333], [3.082, 3.549, 5.373], [4.612, 6.214, 5.323], [4.622, 0.886, 5.357], [6.145, 3.561, 5.388], [7.688, 6.214, 5.375], [9.23, 3.565, 7.163], [7.697, 0.9, 7.182], [4.601, 6.222, 7.19], [1.532, 0.887, 7.208], [4.638, 0.879, 7.247], [10.765, 6.213, 7.256], [7.689, 6.209, 7.282], [3.074, 3.547, 7.28], [6.141, 3.569, 7.305], [9.225, 0.005, 7.79], [7.709, 2.672, 7.814], [10.74, 2.657, 7.816], [3.079, 0.009, 7.855], [6.189, 0.004, 7.862], [3.075, 5.334, 7.871], [9.234, 5.311, 7.886], [4.612, 2.634, 7.929], [6.119, 5.371, 7.926], [8.029, 2.78, 9.654], [10.422, 2.718, 9.662], [13.598, 7.795, 9.643], [3.085, 0.131, 9.707], [6.569, 0.032, 9.73], [3.216, 5.611, 9.751], [9.262, 4.929, 9.776], [5.832, 5.672, 9.807], [4.584, 2.398, 9.816], [2.688, 1.883, 11.167], [4.602, 4.22, 11.178], [6.526, 1.989, 11.173], [8.121, 6.374, 11.199], [10.6, 6.356, 11.187], [7.134, 4.281, 11.166], [11.336, 4.156, 11.192], [4.771, 0.437, 11.219], [6.026, 7.581, 11.225], [9.132, 1.483, 11.257], [11.684, 7.737, 13.11], [4.233, 5.79, 13.17], [10.344, 2.694, 13.164], [8.599, 4.601, 13.202], [3.52, 3.29, 13.226], [2.84, 0.713, 13.257], [7.82, 2.192, 13.259], [6.72, 6.298, 13.274], [6.003, 3.92, 13.29], [9.288, 7.014, 13.327], [5.305, 1.523, 13.34], [0.313, 0.226, 13.307], [11.046, 5.207, 13.355], [6.382, 2.518, 15.338], [8.904, 3.137, 15.276], [11.347, 3.732, 15.31], [9.603, 5.583, 15.346], [4.584, 4.353, 15.264], [12.084, 6.265, 15.281], [5.678, 0.066, 15.333], [7.131, 4.939, 15.304], [5.318, 6.799, 15.287], [8.138, 0.696, 15.28], [7.803, 7.396, 15.328], [1.413, 1.281, 15.291], [3.858, 1.875, 15.3], [7.457, 3.521, 17.35], [9.927, 4.136, 17.372], [3.186, 4.766, 17.321], [10.657, 6.605, 17.37], [5.673, 5.362, 17.309], [13.136, 7.229, 17.346], [6.741, 1.073, 17.367], [8.161, 5.978, 17.367], [6.376, 7.832, 17.338], [9.221, 1.683, 17.34], [4.244, 0.449, 17.36], [2.468, 2.297, 17.353], [4.941, 2.908, 17.336], [8.503, 4.551, 19.414], [11.008, 5.151, 19.394], [4.249, 5.781, 19.364], [11.703, 7.639, 19.404], [6.72, 6.383, 19.373], [0.334, 0.25, 19.405], [7.795, 2.104, 19.396], [9.23, 6.996, 19.405], [2.808, 0.845, 19.394], [10.276, 2.699, 19.394], [5.296, 1.465, 19.398], [3.526, 3.318, 19.395], [6.006, 3.933, 19.366]]}}, {"contact_face": "(100)", "contact_strains_percent": [5.3, 1.4], "area_angstrom2": 41.0, "formula": "C40Cu46Si46", "electron_barrier_eV": 1.5, "hole_barrier_eV": 1.41, "interface_energy_J_per_m2": 1.82, "rough_electron_barrier_at_the_opposite_face_eV": 1.43, "k_mesh": [6, 4, 1], "largest_force_eV_per_angstrom": 0.026, "relaxation_settled": true, "thickest_mixed_layer_angstrom": 0.2, "contact_atoms": 46, "contact_atoms_over_3.6_angstrom_from_the_semiconductors": 23, "structure_from_the_learned_potential": {"lattice_angstrom": [[4.615, 2.664, 0.0], [-6.153, 5.329, 0.0], [-4.469, 1.096, 35.791]], "species": ["Cu", "Cu", "Cu", "Cu", "Cu", "Cu", "Si", "Si", "Cu", "Cu", "Cu", "Cu", "Si", "Si", "Si", "Si", "Si", "C", "C", "C", "C", "C", "Si", "Si", "Si", "Si", "Si", "C", "C", "C", "C", "C", "Si", "Si", "Si", "Si", "Si", "C", "C", "C", "C", "C", "Si", "Si", "Si", "Si", "Si", "C", "C", "C", "C", "C", "Si", "Si", "Si", "Si", "Si", "C", "C", "C", "C", "C", "Si", "Si", "Si", "Si", "Si", "C", "C", "C", "C", "C", "Si", "Si", "Si", "Si", "Si", "C", "C", "C", "C", "C", "Si", "Si", "Si", "Si", "Si", "C", "C", "C", "C", "C", "Cu", "Si", "Si", "Si", "Si", "Cu", "Cu", "Cu", "Cu", "Cu", "Cu", "Cu", "Cu", "Cu", "Cu", "Cu", "Cu", "Cu", "Cu", "Cu", "Cu", "Cu", "Cu", "Cu", "Cu", "Cu", "Cu", "Cu", "Cu", "Cu", "Cu", "Cu", "Cu", "Cu", "Cu", "Cu", "Cu", "Cu", "Cu", "Cu"], "cartesian_positions_angstrom": [[-2.579, 3.522, -14.41], [-1.31, 1.323, -14.408], [-0.268, 4.858, -14.382], [1.003, 2.658, -14.379], [-1.551, 7.078, -14.312], [-3.867, 5.765, -14.311], [2.81, 2.226, -12.759], [-4.356, 3.976, -12.758], [1.538, 4.438, -12.695], [-2.044, 5.208, -12.664], [0.421, 0.942, -12.664], [-0.789, 3.088, -12.544], [-1.554, 4.427, -10.434], [-0.023, 1.771, -10.435], [3.068, 1.807, -10.402], [-4.594, 4.42, -10.401], [1.547, 4.447, -10.382], [-4.611, 6.212, -9.798], [-1.542, 6.227, -9.797], [-0.002, 3.554, -9.774], [-3.071, 3.552, -9.731], [3.076, 3.56, -9.732], [-4.615, 6.218, -7.884], [-1.539, 6.219, -7.884], [-0.002, 3.552, -7.876], [-3.074, 3.554, -7.859], [3.079, 3.557, -7.859], [1.537, 2.663, -7.254], [-0.004, 5.33, -7.254], [-6.149, 5.328, -7.253], [-3.076, 5.335, -7.253], [-1.536, 2.668, -7.238], [-3.076, 5.332, -5.354], [-1.536, 2.666, -5.348], [-0.002, 5.329, -5.354], [0.003, -0.001, -5.354], [1.538, 2.664, -5.354], [1.538, 0.889, -4.72], [-3.078, 3.554, -4.722], [-1.538, 6.217, -4.721], [3.078, 3.551, -4.722], [0.002, 3.554, -4.719], [1.538, 0.888, -2.831], [-3.077, 3.553, -2.831], [-1.538, 6.217, -2.831], [3.077, 3.553, -2.831], [0.0, 3.553, -2.831], [0.0, 1.776, -2.204], [-4.615, 4.441, -2.204], [-3.077, 7.105, -2.204], [1.538, 4.441, -2.204], [-1.538, 4.441, -2.204], [0.0, 1.776, -0.317], [-4.615, 4.441, -0.317], [-3.077, 7.105, -0.317], [1.538, 4.441, -0.317], [-1.538, 4.441, -0.317], [-3.077, 5.329, 0.307], [-1.538, 2.664, 0.307], [0.0, 5.329, 0.307], [0.0, 0.0, 0.307], [1.538, 2.664, 0.307], [-3.077, 5.329, 2.2], [-1.538, 2.664, 2.2], [0.0, 5.329, 2.2], [0.0, 0.0, 2.2], [1.538, 2.664, 2.2], [0.0, 1.776, 2.831], [-4.615, 4.441, 2.831], [-3.077, 7.105, 2.831], [1.538, 4.441, 2.831], [-1.538, 4.441, 2.831], [-0.003, 1.772, 4.717], [-4.617, 4.435, 4.717], [-3.078, 7.103, 4.732], [1.538, 4.441, 4.72], [-1.534, 4.44, 4.718], [1.527, 0.88, 5.351], [-3.072, 3.556, 5.332], [-1.537, 6.217, 5.353], [3.076, 3.558, 5.37], [0.005, 3.54, 5.336], [-4.637, 6.197, 7.242], [-3.107, 3.547, 7.225], [0.004, 3.57, 7.228], [-1.514, 6.194, 7.259], [3.076, 3.566, 7.272], [0.016, 5.313, 7.816], [-3.089, 5.328, 7.829], [1.54, 2.644, 7.863], [-1.543, 2.708, 7.866], [4.594, 2.649, 7.906], [0.579, 4.685, 9.63], [-3.042, 5.56, 9.691], [1.82, 2.418, 9.732], [-1.599, 3.15, 9.726], [-1.867, 7.731, 9.8], [-4.862, 5.898, 11.169], [-1.219, 5.245, 11.131], [2.554, 4.081, 11.184], [-3.428, 3.795, 11.19], [0.132, 2.847, 11.256], [0.641, 4.674, 12.86], [-2.97, 5.548, 12.91], [-0.662, 6.854, 12.915], [1.934, 2.376, 12.918], [-1.655, 3.303, 12.92], [-0.386, 1.039, 12.951], [-1.158, 5.08, 14.59], [-2.441, 7.284, 14.627], [2.418, 4.183, 14.583], [-3.46, 3.747, 14.602], [-4.742, 5.956, 14.621], [0.137, 2.87, 14.59], [-0.64, 6.846, 16.31], [-0.391, 1.086, 16.292], [-1.666, 3.297, 16.288], [-2.947, 5.512, 16.315], [1.917, 2.415, 16.303], [0.638, 4.634, 16.293], [-4.751, 5.966, 17.994], [0.124, 2.857, 17.992], [-1.151, 5.07, 18.003], [-2.436, 7.3, 17.996], [2.434, 4.188, 17.99], [-3.461, 3.734, 18.0], [1.912, 2.425, 19.682], [0.647, 4.622, 19.702], [-0.637, 6.854, 19.698], [-0.389, 1.087, 19.698], [-1.661, 3.281, 19.687], [-2.956, 5.516, 19.672]]}, "structure_relaxed_in_r2scan": {"lattice_angstrom": [[4.615, 2.664, 0.0], [-6.153, 5.329, 0.0], [-4.465, 1.11, 35.784]], "species": ["Cu", "Cu", "Cu", "Cu", "Cu", "Cu", "Si", "Si", "Cu", "Cu", "Cu", "Cu", "Si", "Si", "Si", "Si", "Si", "C", "C", "C", "C", "C", "Si", "Si", "Si", "Si", "Si", "C", "C", "C", "C", "C", "Si", "Si", "Si", "Si", "Si", "C", "C", "C", "C", "C", "Si", "Si", "Si", "Si", "Si", "C", "C", "C", "C", "C", "Si", "Si", "Si", "Si", "Si", "C", "C", "C", "C", "C", "Si", "Si", "Si", "Si", "Si", "C", "C", "C", "C", "C", "Si", "Si", "Si", "Si", "Si", "C", "C", "C", "C", "C", "Si", "Si", "Si", "Si", "Si", "C", "C", "C", "C", "C", "Cu", "Si", "Si", "Si", "Si", "Cu", "Cu", "Cu", "Cu", "Cu", "Cu", "Cu", "Cu", "Cu", "Cu", "Cu", "Cu", "Cu", "Cu", "Cu", "Cu", "Cu", "Cu", "Cu", "Cu", "Cu", "Cu", "Cu", "Cu", "Cu", "Cu", "Cu", "Cu", "Cu", "Cu", "Cu", "Cu", "Cu", "Cu", "Cu"], "cartesian_positions_angstrom": [[-2.596, 3.51, -14.395], [-1.322, 1.312, -14.393], [-0.283, 4.846, -14.353], [0.99, 2.658, -14.349], [-1.556, 7.068, -14.288], [-3.879, 5.753, -14.284], [2.81, 2.233, -12.744], [-4.371, 3.94, -12.735], [1.524, 4.429, -12.697], [-2.056, 5.185, -12.665], [0.395, 0.949, -12.666], [-0.84, 3.062, -12.532], [-1.555, 4.435, -10.432], [-0.015, 1.77, -10.436], [3.069, 1.82, -10.391], [-4.586, 4.416, -10.392], [1.556, 4.454, -10.39], [-4.605, 6.214, -9.794], [-1.54, 6.231, -9.79], [0.007, 3.559, -9.785], [-3.062, 3.553, -9.727], [3.083, 3.569, -9.727], [-4.612, 6.218, -7.884], [-1.537, 6.221, -7.883], [0.002, 3.555, -7.88], [-3.067, 3.555, -7.859], [3.083, 3.562, -7.859], [1.54, 2.665, -7.253], [0.001, 5.331, -7.253], [-6.146, 5.33, -7.249], [-3.073, 5.336, -7.248], [-1.531, 2.67, -7.235], [-3.075, 5.333, -5.353], [-1.534, 2.667, -5.347], [-0.0, 5.329, -5.355], [0.004, 0.0, -5.353], [1.538, 2.664, -5.354], [1.54, 0.889, -4.72], [-3.076, 3.555, -4.722], [-1.536, 6.218, -4.72], [3.078, 3.552, -4.722], [0.003, 3.555, -4.718], [1.538, 0.888, -2.831], [-3.077, 3.553, -2.831], [-1.538, 6.217, -2.831], [3.077, 3.553, -2.831], [0.0, 3.553, -2.831], [0.0, 1.776, -2.204], [-4.615, 4.441, -2.204], [-3.077, 7.105, -2.204], [1.538, 4.441, -2.204], [-1.538, 4.441, -2.204], [0.0, 1.776, -0.317], [-4.615, 4.441, -0.317], [-3.077, 7.105, -0.317], [1.538, 4.441, -0.317], [-1.538, 4.441, -0.317], [-3.077, 5.329, 0.307], [-1.538, 2.664, 0.307], [0.0, 5.329, 0.307], [0.0, 0.0, 0.307], [1.538, 2.664, 0.307], [-3.077, 5.329, 2.2], [-1.538, 2.664, 2.2], [0.0, 5.329, 2.2], [0.0, 0.0, 2.2], [1.538, 2.664, 2.2], [0.0, 1.776, 2.831], [-4.615, 4.441, 2.831], [-3.077, 7.105, 2.831], [1.538, 4.441, 2.831], [-1.538, 4.441, 2.831], [0.0, 1.771, 4.716], [-4.613, 4.435, 4.715], [-3.075, 7.103, 4.73], [1.541, 4.442, 4.719], [-1.531, 4.438, 4.718], [1.531, 0.878, 5.347], [-3.069, 3.557, 5.333], [-1.533, 6.216, 5.348], [3.078, 3.557, 5.365], [0.01, 3.538, 5.333], [-4.629, 6.193, 7.233], [-3.096, 3.547, 7.224], [0.013, 3.565, 7.222], [-1.507, 6.194, 7.245], [3.081, 3.561, 7.262], [0.027, 5.31, 7.809], [-3.081, 5.328, 7.831], [1.548, 2.634, 7.856], [-1.532, 2.705, 7.862], [4.602, 2.649, 7.901], [0.531, 4.712, 9.658], [-3.039, 5.571, 9.687], [1.802, 2.443, 9.722], [-1.598, 3.142, 9.703], [-1.884, 7.741, 9.783], [-4.862, 5.897, 11.148], [-1.241, 5.266, 11.135], [2.53, 4.097, 11.178], [-3.412, 3.808, 11.179], [0.118, 2.852, 11.256], [0.631, 4.688, 12.837], [-2.984, 5.548, 12.915], [-0.658, 6.862, 12.899], [1.926, 2.375, 12.901], [-1.66, 3.312, 12.91], [-0.394, 1.033, 12.927], [-1.159, 5.083, 14.584], [-2.447, 7.29, 14.621], [2.412, 4.183, 14.563], [-3.464, 3.745, 14.604], [-4.757, 5.96, 14.614], [0.134, 2.875, 14.572], [-0.644, 6.846, 16.312], [-0.402, 1.095, 16.293], [-1.672, 3.302, 16.293], [-2.952, 5.517, 16.316], [1.916, 2.414, 16.312], [0.634, 4.631, 16.299], [-4.76, 5.964, 18.008], [0.118, 2.861, 18.021], [-1.155, 5.076, 18.026], [-2.434, 7.308, 18.02], [2.428, 4.19, 18.017], [-3.469, 3.736, 18.025], [1.9, 2.427, 19.713], [0.645, 4.628, 19.738], [-0.641, 6.859, 19.74], [-0.395, 1.096, 19.728], [-1.667, 3.282, 19.727], [-2.966, 5.519, 19.7]]}}, {"contact_face": "(100)", "contact_strains_percent": [6.4, 5.3], "area_angstrom2": 57.4, "formula": "C56Cu61Si64", "electron_barrier_eV": 1.08, "hole_barrier_eV": 1.82, "interface_energy_J_per_m2": 1.88, "rough_electron_barrier_at_the_opposite_face_eV": 1.45, "k_mesh": [6, 4, 1], "largest_force_eV_per_angstrom": 0.053, "relaxation_settled": true, "thickest_mixed_layer_angstrom": 0.3, "contact_atoms": 61, "contact_atoms_over_3.6_angstrom_from_the_semiconductors": 35, "structure_from_the_learned_potential": {"lattice_angstrom": [[4.615, 2.664, 0.0], [-7.692, 7.993, 0.0], [-1.371, -0.094, 35.136]], "species": ["Cu", "Cu", "Cu", "Cu", "Cu", "Cu", "Cu", "Cu", "Cu", "Cu", "Cu", "Cu", "Cu", "Cu", "Cu", "Cu", "Si", "Cu", "Cu", "Cu", "Cu", "Cu", "Cu", "Cu", "Si", "Si", "Si", "Si", "Si", "Si", "Si", "C", "C", "C", "C", "C", "C", "C", "Si", "Si", "Si", "Si", "Si", "Si", "Si", "C", "C", "C", "C", "C", "C", "C", "Si", "Si", "Si", "Si", "Si", "Si", "Si", "C", "C", "C", "C", "C", "C", "C", "Si", "Si", "Si", "Si", "Si", "Si", "Si", "C", "C", "C", "C", "C", "C", "C", "Si", "Si", "Si", "Si", "Si", "Si", "Si", "C", "C", "C", "C", "C", "C", "C", "Si", "Si", "Si", "Si", "Si", "Si", "Si", "C", "C", "C", "C", "C", "C", "C", "Si", "Si", "Si", "Si", "Si", "Si", "Si", "C", "C", "C", "C", "C", "C", "C", "Si", "Si", "Si", "Si", "Si", "Si", "Si", "C", "C", "C", "C", "C", "C", "C", "Si", "Si", "Si", "Si", "Si", "Si", "Si", "Cu", "Cu", "Cu", "Cu", "Cu", "Cu", "Cu", "Cu", "Cu", "Cu", "Cu", "Cu", "Cu", "Cu", "Cu", "Cu", "Cu", "Cu", "Cu", "Cu", "Cu", "Cu", "Cu", "Cu", "Cu", "Cu", "Cu", "Cu", "Cu", "Cu", "Cu", "Cu", "Cu", "Cu", "Cu", "Cu", "Cu", "Cu"], "cartesian_positions_angstrom": [[-3.738, 8.494, -15.828], [-2.43, 6.229, -15.828], [2.627, 2.801, -15.951], [-1.02, 3.777, -16.015], [1.275, 5.135, -16.018], [0.31, 1.464, -15.927], [-6.048, 7.152, -15.804], [-4.741, 4.884, -15.808], [-1.55, 1.99, -14.348], [-0.555, 5.59, -14.351], [0.787, 3.338, -14.351], [-2.83, 4.281, -14.352], [-7.927, 7.676, -14.196], [-1.953, 7.991, -14.114], [-5.573, 9.054, -14.216], [-4.196, 6.673, -14.13], [-6.074, 7.221, -12.741], [0.253, 1.574, -12.689], [-4.637, 4.71, -12.707], [1.256, 5.133, -12.672], [-1.048, 3.795, -12.662], [2.547, 2.932, -12.528], [-3.82, 8.528, -12.494], [-2.316, 6.032, -12.542], [1.535, 4.434, -10.419], [0.007, 1.781, -10.4], [-1.548, 4.442, -10.423], [0.009, 7.109, -10.409], [3.065, 1.767, -10.419], [-3.089, 7.103, -10.437], [-6.139, 7.12, -10.382], [-3.069, 8.887, -9.784], [-1.538, 6.223, -9.78], [3.079, 3.554, -9.773], [-0.001, 3.558, -9.762], [-3.074, 3.553, -9.763], [1.542, 0.892, -9.741], [-4.612, 6.224, -9.758], [-0.004, 3.557, -7.871], [-3.077, 8.882, -7.874], [3.076, 3.553, -7.873], [-1.54, 6.219, -7.878], [-3.076, 3.552, -7.873], [1.54, 0.893, -7.86], [-4.611, 6.217, -7.869], [-7.693, 7.993, -7.252], [-1.539, 7.994, -7.253], [-1.539, 2.664, -7.249], [-0.001, 5.332, -7.251], [-4.612, 7.994, -7.248], [1.536, 2.67, -7.248], [-3.074, 5.329, -7.25], [-4.614, 7.995, -5.352], [-3.075, 5.33, -5.353], [-1.538, 7.994, -5.353], [-1.537, 2.664, -5.352], [-0.001, 5.33, -5.354], [-0.0, -0.001, -5.353], [1.539, 2.666, -5.353], [1.538, 0.889, -4.721], [-4.614, 6.218, -4.721], [-3.076, 8.881, -4.72], [-3.077, 3.553, -4.721], [-1.538, 6.218, -4.72], [3.077, 3.552, -4.72], [0.0, 3.553, -4.72], [1.538, 0.888, -2.831], [-4.615, 6.217, -2.831], [-3.077, 8.882, -2.831], [-3.077, 3.553, -2.831], [-1.538, 6.217, -2.831], [3.077, 3.553, -2.831], [0.0, 3.553, -2.831], [0.0, 1.776, -2.204], [-6.153, 7.105, -2.204], [-4.615, 9.77, -2.204], [0.0, 7.105, -2.204], [-3.077, 7.105, -2.204], [1.538, 4.441, -2.204], [-1.538, 4.441, -2.204], [0.0, 1.776, -0.317], [-6.153, 7.105, -0.317], [-4.615, 9.77, -0.317], [0.0, 7.105, -0.317], [-3.077, 7.105, -0.317], [1.538, 4.441, -0.317], [-1.538, 4.441, -0.317], [-4.615, 7.993, 0.307], [-3.077, 5.329, 0.307], [-1.538, 7.993, 0.307], [-1.538, 2.664, 0.307], [0.0, 5.329, 0.307], [0.0, 0.0, 0.307], [1.538, 2.664, 0.307], [-4.615, 7.993, 2.2], [-3.077, 5.329, 2.2], [-1.538, 7.993, 2.2], [-1.538, 2.664, 2.2], [0.0, 5.329, 2.2], [0.0, 0.0, 2.2], [1.538, 2.664, 2.2], [0.0, 1.776, 2.831], [-6.153, 7.105, 2.831], [-4.615, 9.77, 2.831], [0.0, 7.105, 2.831], [-3.077, 7.105, 2.831], [1.538, 4.441, 2.831], [-1.538, 4.441, 2.831], [0.001, 1.77, 4.719], [-6.154, 7.111, 4.708], [-4.619, 9.775, 4.722], [0.001, 7.1, 4.72], [-3.079, 7.098, 4.704], [1.549, 4.44, 4.732], [-1.541, 4.432, 4.711], [1.535, 0.89, 5.362], [-4.622, 6.219, 5.337], [-3.075, 8.877, 5.312], [-3.073, 3.556, 5.383], [-1.542, 6.202, 5.331], [3.088, 3.551, 5.395], [0.002, 3.547, 5.328], [-3.072, 8.859, 7.177], [0.003, 3.546, 7.198], [-4.638, 6.229, 7.217], [-1.547, 6.195, 7.208], [1.535, 0.892, 7.259], [-3.072, 3.567, 7.299], [3.101, 3.542, 7.315], [-4.618, 8.016, 7.836], [-1.539, 7.956, 7.798], [-0.003, 5.315, 7.836], [-3.114, 5.373, 7.88], [1.533, 2.674, 7.873], [-3.036, 10.595, 7.899], [-1.512, 2.675, 7.915], [-3.278, 5.866, 9.735], [-4.365, 8.157, 9.722], [-1.786, 7.764, 9.666], [0.02, 5.027, 9.702], [-2.872, 10.068, 9.752], [1.234, 2.86, 9.748], [-1.169, 2.857, 9.806], [-5.468, 6.635, 11.017], [0.24, 6.899, 11.049], [1.826, 4.718, 11.167], [2.97, 2.282, 11.165], [-1.793, 4.868, 11.126], [0.656, 1.082, 11.238], [-1.55, 7.359, 12.607], [-3.681, 5.994, 12.661], [-2.776, 9.694, 12.648], [-5.006, 8.336, 12.672], [-1.126, 1.506, 12.898], [1.201, 2.87, 12.836], [-2.464, 3.659, 13.028], [-0.081, 5.066, 12.857], [-1.949, 5.631, 14.395], [0.818, 0.868, 14.255], [3.107, 2.164, 14.289], [-5.57, 6.516, 14.246], [0.281, 6.958, 14.418], [1.677, 4.548, 14.586], [-3.259, 7.869, 14.316], [-0.576, 3.268, 14.544], [-0.988, 1.284, 15.96], [-2.474, 3.826, 16.054], [-3.803, 6.122, 16.012], [-5.095, 8.344, 15.947], [1.312, 2.588, 15.995], [-0.172, 5.16, 16.096], [-1.495, 7.461, 16.033], [-2.761, 9.705, 15.931], [-0.561, 3.171, 17.522], [-2.0, 5.653, 17.672], [-3.301, 7.937, 17.657], [3.119, 2.167, 17.62], [1.758, 4.504, 17.516], [0.322, 6.994, 17.675], [-5.615, 6.594, 17.669], [0.787, 0.823, 17.638]]}, "structure_relaxed_in_r2scan": {"lattice_angstrom": [[4.615, 2.664, 0.0], [-7.692, 7.993, 0.0], [-1.348, -0.099, 35.113]], "species": ["Cu", "Cu", "Cu", "Cu", "Cu", "Cu", "Cu", "Cu", "Cu", "Cu", "Cu", "Cu", "Cu", "Cu", "Cu", "Cu", "Si", "Cu", "Cu", "Cu", "Cu", "Cu", "Cu", "Cu", "Si", "Si", "Si", "Si", "Si", "Si", "Si", "C", "C", "C", "C", "C", "C", "C", "Si", "Si", "Si", "Si", "Si", "Si", "Si", "C", "C", "C", "C", "C", "C", "C", "Si", "Si", "Si", "Si", "Si", "Si", "Si", "C", "C", "C", "C", "C", "C", "C", "Si", "Si", "Si", "Si", "Si", "Si", "Si", "C", "C", "C", "C", "C", "C", "C", "Si", "Si", "Si", "Si", "Si", "Si", "Si", "C", "C", "C", "C", "C", "C", "C", "Si", "Si", "Si", "Si", "Si", "Si", "Si", "C", "C", "C", "C", "C", "C", "C", "Si", "Si", "Si", "Si", "Si", "Si", "Si", "C", "C", "C", "C", "C", "C", "C", "Si", "Si", "Si", "Si", "Si", "Si", "Si", "C", "C", "C", "C", "C", "C", "C", "Si", "Si", "Si", "Si", "Si", "Si", "Si", "Cu", "Cu", "Cu", "Cu", "Cu", "Cu", "Cu", "Cu", "Cu", "Cu", "Cu", "Cu", "Cu", "Cu", "Cu", "Cu", "Cu", "Cu", "Cu", "Cu", "Cu", "Cu", "Cu", "Cu", "Cu", "Cu", "Cu", "Cu", "Cu", "Cu", "Cu", "Cu", "Cu", "Cu", "Cu", "Cu", "Cu", "Cu"], "cartesian_positions_angstrom": [[-3.742, 8.496, -15.805], [-2.433, 6.229, -15.798], [2.628, 2.81, -15.918], [-1.022, 3.772, -15.98], [1.263, 5.142, -15.987], [0.286, 1.475, -15.877], [-6.056, 7.148, -15.752], [-4.75, 4.873, -15.769], [-1.57, 2.001, -14.311], [-0.558, 5.581, -14.322], [0.79, 3.353, -14.328], [-2.822, 4.279, -14.332], [-7.943, 7.677, -14.174], [-1.966, 7.982, -14.091], [-5.582, 9.063, -14.209], [-4.197, 6.672, -14.123], [-6.083, 7.215, -12.761], [0.246, 1.574, -12.692], [-4.641, 4.711, -12.716], [1.253, 5.139, -12.64], [-1.043, 3.801, -12.634], [2.538, 2.919, -12.506], [-3.852, 8.518, -12.501], [-2.339, 6.032, -12.523], [1.537, 4.434, -10.415], [0.005, 1.788, -10.419], [-1.541, 4.436, -10.417], [0.015, 7.102, -10.43], [3.071, 1.768, -10.414], [-3.083, 7.102, -10.429], [-6.131, 7.124, -10.385], [-3.057, 8.888, -9.78], [-1.528, 6.219, -9.779], [3.084, 3.556, -9.768], [0.006, 3.554, -9.753], [-3.07, 3.555, -9.759], [1.544, 0.892, -9.747], [-4.608, 6.221, -9.764], [0.001, 3.554, -7.872], [-3.071, 8.882, -7.876], [3.078, 3.552, -7.875], [-1.536, 6.217, -7.881], [-3.073, 3.552, -7.876], [1.542, 0.892, -7.869], [-4.609, 6.218, -7.878], [-7.69, 7.993, -7.247], [-1.534, 7.993, -7.25], [-1.536, 2.663, -7.244], [0.001, 5.331, -7.246], [-4.609, 7.995, -7.246], [1.541, 2.666, -7.241], [-3.073, 5.33, -7.248], [-4.612, 7.994, -5.354], [-3.075, 5.329, -5.355], [-1.537, 7.993, -5.355], [-1.538, 2.664, -5.353], [0.0, 5.33, -5.354], [0.0, -0.001, -5.353], [1.539, 2.665, -5.352], [1.54, 0.888, -4.718], [-4.614, 6.217, -4.719], [-3.075, 8.881, -4.718], [-3.076, 3.553, -4.718], [-1.538, 6.218, -4.718], [3.078, 3.553, -4.717], [0.001, 3.553, -4.717], [1.538, 0.888, -2.831], [-4.615, 6.217, -2.831], [-3.077, 8.882, -2.831], [-3.077, 3.553, -2.831], [-1.538, 6.217, -2.831], [3.077, 3.553, -2.831], [0.0, 3.553, -2.831], [0.0, 1.776, -2.204], [-6.153, 7.105, -2.204], [-4.615, 9.77, -2.204], [0.0, 7.105, -2.204], [-3.077, 7.105, -2.204], [1.538, 4.441, -2.204], [-1.538, 4.441, -2.204], [0.0, 1.776, -0.317], [-6.153, 7.105, -0.317], [-4.615, 9.77, -0.317], [0.0, 7.105, -0.317], [-3.077, 7.105, -0.317], [1.538, 4.441, -0.317], [-1.538, 4.441, -0.317], [-4.615, 7.993, 0.307], [-3.077, 5.329, 0.307], [-1.538, 7.993, 0.307], [-1.538, 2.664, 0.307], [0.0, 5.329, 0.307], [0.0, 0.0, 0.307], [1.538, 2.664, 0.307], [-4.615, 7.993, 2.2], [-3.077, 5.329, 2.2], [-1.538, 7.993, 2.2], [-1.538, 2.664, 2.2], [0.0, 5.329, 2.2], [0.0, 0.0, 2.2], [1.538, 2.664, 2.2], [0.0, 1.776, 2.831], [-6.153, 7.105, 2.831], [-4.615, 9.77, 2.831], [0.0, 7.105, 2.831], [-3.077, 7.105, 2.831], [1.538, 4.441, 2.831], [-1.538, 4.441, 2.831], [-0.005, 1.772, 4.722], [-6.158, 7.113, 4.709], [-4.626, 9.776, 4.723], [-0.001, 7.103, 4.724], [-3.081, 7.099, 4.706], [1.544, 4.445, 4.735], [-1.545, 4.436, 4.714], [1.528, 0.892, 5.359], [-4.626, 6.224, 5.333], [-3.082, 8.878, 5.307], [-3.077, 3.56, 5.383], [-1.544, 6.205, 5.332], [3.081, 3.552, 5.389], [-0.003, 3.551, 5.323], [-3.083, 8.865, 7.168], [-0.003, 3.553, 7.191], [-4.65, 6.233, 7.214], [-1.553, 6.2, 7.213], [1.525, 0.898, 7.261], [-3.087, 3.572, 7.303], [3.086, 3.546, 7.313], [-4.628, 8.022, 7.832], [-1.552, 7.965, 7.793], [-0.015, 5.313, 7.846], [-3.126, 5.382, 7.883], [1.518, 2.68, 7.874], [-3.051, 10.598, 7.89], [-1.521, 2.686, 7.904], [-3.275, 5.874, 9.737], [-4.37, 8.162, 9.718], [-1.812, 7.794, 9.659], [0.008, 5.032, 9.717], [-2.887, 10.069, 9.733], [1.221, 2.854, 9.751], [-1.171, 2.881, 9.782], [-5.434, 6.616, 11.01], [0.272, 6.895, 11.062], [1.837, 4.724, 11.147], [2.971, 2.288, 11.148], [-1.816, 4.859, 11.117], [0.697, 1.046, 11.214], [-1.523, 7.387, 12.628], [-3.649, 5.993, 12.668], [-2.766, 9.693, 12.637], [-4.971, 8.33, 12.666], [-1.106, 1.499, 12.869], [1.214, 2.859, 12.807], [-2.434, 3.647, 13.026], [-0.073, 5.057, 12.838], [-1.929, 5.625, 14.39], [0.829, 0.871, 14.24], [3.121, 2.163, 14.28], [-5.553, 6.529, 14.249], [0.297, 6.955, 14.404], [1.69, 4.53, 14.567], [-3.246, 7.876, 14.333], [-0.546, 3.254, 14.545], [-0.98, 1.283, 15.957], [-2.46, 3.816, 16.04], [-3.792, 6.117, 16.008], [-5.094, 8.348, 15.962], [1.334, 2.577, 16.003], [-0.156, 5.159, 16.093], [-1.473, 7.448, 16.036], [-2.743, 9.711, 15.927], [-0.544, 3.168, 17.523], [-1.989, 5.643, 17.67], [-3.282, 7.935, 17.655], [3.145, 2.17, 17.628], [1.768, 4.504, 17.512], [0.343, 6.989, 17.68], [-5.607, 6.584, 17.68], [0.786, 0.821, 17.66]]}}], "notes_on_the_results": {"notes": ["the chemical potentials given are in the middle of the range that the two crystals allow; the search could add or remove atoms at those, as if from a reservoir, and the interface energy includes what that gained; had the two crystals been their only source, with pure elements left over, the same cells would give about 2.2 J/m², or less if those elements reacted in turn"]}, "run_times": ["structure search with the learned potential PET-MAD, 6 runs (78 to 241 atoms): 462 to 1,260 s each on 16 vCPUs (AMD EPYC).", "r²SCAN relaxation in our DFT code, 3 runs (132 to 241 atoms): 134 to 525 s each on 16 vCPUs (AMD EPYC, Intel Xeon).", "r²SCAN single point in our DFT code (241 atoms): 4,556 s on 16 vCPUs (AMD EPYC).", "r²SCAN single point in our DFT code, 2 runs (132 to 181 atoms): 152 to 1,073 s each on 16 vCPUs (AMD EPYC, Intel Xeon)."]}